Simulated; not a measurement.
{"formula": "Ba2RhTaO6", "space_group": "Fm-3m", "property": "effective masses", "method": {"name": "r²SCAN without spin–orbit coupling or phonons, as the bare bands' conductivity masses, averaged over each edge's carriers at 300 K", "program": "The DFT code and BoltzTraP2 26.3.1", "known_error": "We have no test on the edges of a gap that may lie between d levels, whose masses depend strongly on the functional."}, "notes": ["The distance to the next band is the least at one k-point, among the states within 0.1 eV of the edge.", "Spin–orbit coupling on its heavy atoms can change the masses markedly.", "The remaining notes are on the crystal's structure and ground state.", "In our tests on compounds of Rh, Ir, Pd, Pt or Au with oxygen or a halogen, the gap in r²SCAN was typically 30 to 50% narrower than HSE06's, which may itself be too wide."], "caution": "Some of these results are doubtful; see the notes after them.", "values": {"electron_mass_mₑ": 0.49, "electron_density_of_states_mass_mₑ": 4.2, "effective_density_of_conduction_states_at_300_K_per_cm3": 2.2e+20, "conduction_bottom_at": "Γ", "distance_to_the_next_conduction_band_eV": 0.0, "hole_mass_mₑ": 2.4, "hole_density_of_states_mass_mₑ": 12, "effective_density_of_valence_states_at_300_K_per_cm3": 1.1e+21, "valence_top_at": "X", "distance_to_the_next_valence_band_eV": 0.0}, "structure": {"cell": {"a": 8.101}, "sites": [["Ba", "8c", 0.25, 0.25, 0.25], ["Rh", "4a", 0, 0, 0], ["Ta", "4b", 0.5, 0.5, 0.5], ["O", "24e", 0.2546, 0, 0]], "relaxed_in": "r²SCAN", "starting_structure": "a calculated one from the Alexandria database"}, "ground_state": {"method": "r²SCAN", "program": "dft", "energy_above_hull_meV_per_atom": 17, "magnetic_order": "none"}, "notes_on_the_results": {"notes": ["The conduction band comes within 0.02 eV of its bottom at X too.", "Two bands meet at the conduction bottom, to within 5 meV.", "Two bands meet at the valence top, to within 5 meV.", "The gap of these bands, 1.53 eV, is well under HSE06's with spin–orbit coupling, 3.00, but HSE06 can overstate the gaps of such compounds, so either may be the nearer.", "The remaining notes are on the crystal's structure and ground state.", "The crystal lies 17 meV per atom above another structure of this formula, one built by analogy with a form of Ba₂CrTaO₆, in space group P6_3/mmc."]}, "run_times": {"this_property": ["r²SCAN single point with band energies, 3 runs (10 atoms, 4×4×4 k-mesh): from 5 s (bands at 1 k-point) to 18 s (bands at 20 k-points) on 4 vCPUs, summing to 40 s.", "r²SCAN single point with band energies, 4 runs (10 atoms, 4×4×4 k-mesh): from 7 s (bands at 250 k-points) to 14 s (bands at 320 k-points) on 16 vCPUs (AMD EPYC), summing to 41 s.", "BoltzTraP2, band interpolation and Boltzmann transport (10 atoms, 5 bands, 600 irreducible k-points): 24 s on 4 vCPUs (AMD EPYC).", "Together these used 15 vCPU-minutes."]}}